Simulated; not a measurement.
{"formula": "ZnS", "space_group": "F-43m", "property": "a dopant's or impurity's charge states, levels and formation energy", "of": {"defect": "Te on S's site"}, "series": ["Guests on S's site in ZnS (F-43m)", "Te on S's site in different crystals"], "results": {"r²SCAN": {"method": {"name": "r²SCAN supercell at one k-point, searched from several starting structures in PBEsol, corrected for its size, and set against HSE06's band edges, with the energies of the states that are stable or nearly so from a larger supercell of 128 atoms", "program": "VASP 6.6.1 for the supercells and the alignment of the band edges, and our DFT code for the host's permittivities, gap in HSE06 and competing phases, with our own scripts for the search, the relaxations and the size correction", "known_error": "As it's run here, against 16 measured levels of s and p elements on a site (12 in Si or Ge), this method was 0.09 eV off on average, or 7% of the gap (34% at worst), where guessing mid-gap is 31% off. That passed our mark. It gave no value for 2 more. The tests of the method as it's run here weren't blind: the calculation, and our rules for which values count, were refined after results on those cases had been seen, though nothing was fitted to them. Localised holes have come out as much as 0.8 eV too deep, which for Zn in Ga₂O₃ was 108% of the measured depth. Formation energies were checked only for 8 interstitial 3d metals in Si, and were 0.43 eV (16%) from measured ones on average, and mostly too low.", "formation_energies": "They are VASP's, all raised by 0.04 eV, which is our DFT code's difference from it on single points at a charge of 0, each with its own elements. That is because VASP's PAW files here are lighter."}, "values": {"host_band_gap_in_HSE06_eV": 3.38, "stable_charges": [1, 0], "transition_levels": [{"charges": "+1/0", "rests_on": "the carrier's orbital in the distorted cell without it, which avoids self-interaction", "above_valence_band_eV": 0.25, "below_conduction_band_eV": 3.13}], "formation_energy_with_fermi_level_at_valence_band_top_eV": {"+1": 0.29, "0": 0.54}, "formation_energy_with_fermi_level_in_mid_gap_eV": 0.54, "growth_for_these_energies": {"favours_the_defect": "most", "chemical_potentials_from_elements_at_0_K_eV": {"Te": -1.14, "S": -1.97}, "in_equilibrium_with": ["solid ZnTe from the Materials Project"]}, "unpaired_electrons": {"+1": 1, "0": 0}}, "bader_charges": {"method": "Bader's partition of r²SCAN's density in our DFT code, on VASP's structures and spins, in units of e. They are usually much smaller than formal charges.", "by_the_cell's_charge": {"0": {"guest": -0.61, "atom_that_it_replaces": -0.97, "nearest_neighbours": [{"element": "Zn", "count": 4, "mean_charge": 0.87, "in_the_perfect_crystal": 0.97}]}}}, "second_code": {"method": "Our DFT code repeated the stable states in r²SCAN as single points on VASP's structures and spins, with its own PAW files and its own energies of the elements. It then searched each for a lower electronic state, with the spin free and the atoms held. The structures, the band edges, any change in a larger supercell and any hydrogen-like estimate are taken from the first calculation, so those aren't checked. For a localised carrier only the closed shell at its structure was repeated, since its energy is taken from that.", "levels_above_valence_band": {"(+1/0)": {"VASP_eV": 0.25, "dft_eV": 0.24, "difference_as_percent_of_the_gap": -0.1}}, "formation_energy_from_the_elements_in_mid_gap": {"VASP_eV": 1.33, "dft_eV": 1.37, "difference_as_percent": 2.9}, "search_by_charge": {"0": "It found no state more than 0.05 eV lower."}}}, "HSE06": {"method": {"name": "HSE06 supercell at one k-point, with the atoms relaxed from where r²SCAN left them after a search in PBEsol, and corrected for its size, with r²SCAN's changes of energy in a larger supercell of 128 atoms", "program": "Our DFT code, after the semilocal runs in VASP 6.6.1, with our own scripts for the search, the relaxations and the size correction", "known_error": "As it's run here, against 18 measured levels of s and p elements on a site (13 in Si or Ge), this method was 0.08 eV off on average, or 9% of the gap (36% at worst), and mostly too high, where guessing mid-gap is 32% off. That passed our mark. The tests of the method as it's run here weren't blind: the calculation, and our rules for which values count, were refined after results on those cases had been seen, though nothing was fitted to them. It usually binds a localised hole less deeply than the study in r²SCAN does."}, "values": {"host_band_gap_eV": 3.38, "stable_charges": [1, 0], "transition_levels": [{"charges": "+1/0", "above_valence_band_eV": 0.07, "below_conduction_band_eV": 3.31}]}}, "DD-RSH-CAM": {"method": {"name": "DD-RSH-CAM supercell at one k-point, with the atoms relaxed from where r²SCAN left them after a search in PBEsol, and corrected for its size, with r²SCAN's changes of energy in a larger supercell of 128 atoms", "program": "Our DFT code, after the semilocal runs in VASP 6.6.1, with our own scripts for the search, the relaxations and the size correction", "known_error": "As it's run here, against 16 measured levels of s and p elements on a site (13 in Si or Ge), this method was 0.10 eV off on average, or 10% of the gap (42% at worst), and mostly too high, where guessing mid-gap is 31% off. That passed our mark. It gave no value for 2 more. The tests of the method as it's run here weren't blind: the calculation, and our rules for which values count, were refined after results on those cases had been seen, though nothing was fitted to them. Localised holes have come out over 1 eV too deep, which for Li in MgO is over 150% of the measured depth."}, "values": {"host_band_gap_eV": 4.09, "stable_charges": [1, 0], "transition_levels": [{"charges": "+1/0", "above_valence_band_eV": 0.4, "below_conduction_band_eV": 3.69}]}}}, "formation_energy_from_the_elements_in_mid_gap": {"about": "The guest comes from its element at 0 K, and any atom that it replaces returns to its own, so no compound limits their chemical potentials. The Fermi level is in the middle of HSE06's gap, and each method has its own lowest charge there. The elements have r²SCAN's structures and magnetic orders in each method, but for weak moments and moves worth under 0.05 eV, and any change that r²SCAN found in a larger supercell is added in each. Unless it's noted otherwise, the r²SCAN and rev-vdW-DF2 values are VASP's, shifted by our DFT code's difference from it on single points in r²SCAN. The HSE06 value comes from the same code and supercells as its levels, with no dispersion forces. The rev-vdW-DF2 value comes from single points in VASP on r²SCAN's structures and spins, at each charge within 0.5 eV of the lowest in r²SCAN. HSE06's and rev-vdW-DF2's formation energies haven't been checked against measurements.", "r²SCAN": {"program": "VASP, shifted towards our DFT code", "charge": 0, "energy_eV": 1.37}, "HSE06": {"program": "our DFT code", "charge": 0, "energy_eV": 1.37, "by_charge_with_fermi_level_at_valence_band_top_eV": {"+1": 1.31, "0": 1.37}}, "rev-vdW-DF2": {"program": "VASP, shifted towards our DFT code", "charge": 0, "energy_eV": 1.44}, "agreement": {"on_the_sign": "they agree", "spread_eV": 0.07, "spread_as_percent_of_the_mean_size": 5}}, "explaining_quantities": {"about": "These are for the first supercell, and the charges that came out stable, except those whose energy is only an estimate. Each functional relaxes from the last one's structure, and stops once it's predicted to gain under 8 meV more (16 in r²SCAN, after its first step), so distances may be a few hundredths of an Å off its own minimum, or still the last one's. One k-point can split bonds that should be equal, by as much as 6% for a soft centre in a narrow gap, and so a splitting of that size doesn't show a real distortion. A guest's move off its site may be false too. Orbitals are Kohn–Sham ones at the supercell's one k-point, which misses the band edges, and count from that functional's own valence-band top with no correction for the cell's charge, so they aren't transition levels. The nearest atoms needn't all be bonded.", "host_band_edges_on_r²SCAN's_structure_with_the_mean_potentials_aligned": {"r²SCAN": {"valence_band_top_eV": 0.0, "conduction_band_bottom_eV": 2.7}, "HSE06": {"valence_band_top_eV": -0.45, "conduction_band_bottom_eV": 2.92}}, "r²SCAN": {"moments_and_shares": "within VASP's atomic spheres", "nearest_atoms_of_the_replaced_atom_Å": {"Zn": [2.33, 2.33, 2.34, 2.34]}, "by_charge": {"+1": {"nearest_atoms_Å": {"Zn": [2.56, 2.57, 2.64, 2.64]}, "guest_off_its_site_Å": 0.01, "largest_move_of_a_host_atom_Å": 0.3, "percent_of_the_trapped_carrier_on_the_guest": 31}, "0": {"no_atom_moved_in_this_functional": true, "nearest_atoms_Å": {"Zn": [2.54, 2.54, 2.54, 2.54]}, "guest_off_its_site_Å": 0.01, "largest_move_of_a_host_atom_Å": 0.21, "the_cell's_moment_μB": 0, "highest_filled_orbital": {"eV": 0.15, "percent_on_the_guest": 19}, "lowest_empty_orbital": {"eV": 3.64, "percent_on_the_guest": 1}}}}, "HSE06": {"moments_and_shares": "Hirshfeld's and Voronoi's, in our DFT code", "nearest_atoms_of_the_replaced_atom_Å": {"Zn": [2.33, 2.33, 2.34, 2.34]}, "by_charge": {"+1": {"nearest_atoms_Å": {"Zn": [2.58, 2.58, 2.66, 2.66]}, "guest_off_its_site_Å": 0.03, "largest_move_of_a_host_atom_Å": 0.31, "the_cell's_moment_μB": 1, "moment_on_the_guest_μB": 0.39, "highest_filled_orbital": {"eV": -0.09, "percent_on_the_guest": 7}, "lowest_empty_orbital": {"eV": 0.62, "percent_on_the_guest": 35}}, "0": {"no_atom_moved_in_this_functional": true, "nearest_atoms_Å": {"Zn": [2.54, 2.54, 2.54, 2.54]}, "guest_off_its_site_Å": 0.01, "largest_move_of_a_host_atom_Å": 0.21, "the_cell's_moment_μB": 0, "highest_filled_orbital": {"eV": 0.17, "percent_on_the_guest": 23}, "lowest_empty_orbital": {"eV": 4.37, "percent_on_the_guest": 0}}}}, "DD-RSH-CAM": {"moments_and_shares": "Hirshfeld's and Voronoi's, in our DFT code", "nearest_atoms_of_the_replaced_atom_Å": {"Zn": [2.33, 2.33, 2.34, 2.34]}, "by_charge": {"+1": {"nearest_atoms_Å": {"Zn": [2.58, 2.59, 2.7, 2.7]}, "guest_off_its_site_Å": 0.05, "largest_move_of_a_host_atom_Å": 0.34, "the_cell's_moment_μB": 1, "moment_on_the_guest_μB": 0.47, "highest_filled_orbital": {"eV": -0.09, "percent_on_the_guest": 31}, "lowest_empty_orbital": {"eV": 1.28, "percent_on_the_guest": 41}}, "0": {"no_atom_moved_in_this_functional": true, "nearest_atoms_Å": {"Zn": [2.54, 2.54, 2.54, 2.54]}, "guest_off_its_site_Å": 0.01, "largest_move_of_a_host_atom_Å": 0.21, "the_cell's_moment_μB": 0, "highest_filled_orbital": {"eV": 0.22, "percent_on_the_guest": 27}, "lowest_empty_orbital": {"eV": 5.12, "percent_on_the_guest": 0}}}}}, "structure": {"host": {"relaxed_in": "r²SCAN", "relaxed_by": "our DFT code", "cell": {"a": 5.39}, "sites": [["Zn", "4a", 0, 0, 0], ["S", "4c", 0.25, 0.25, 0.25]], "starting_structure": "a measured one from the Crystallography Open Database"}, "defect_in_r²SCAN": {"supercell_vectors_Å": [[-8.085, 0.0, 8.085], [0.0, 8.085, 8.085], [-8.085, 8.085, 0.0]], "the_16_nearest_atoms_from_the_guest_by_charge_Å": {"+1": [["Zn", -1.48, -1.46, -1.49], ["Zn", 1.49, -1.47, 1.49], ["Zn", 1.49, 1.58, -1.49], ["Zn", -1.49, 1.58, 1.5], ["S", 2.7, -0.01, -2.69], ["S", -2.69, -0.01, 2.7], ["S", -2.71, -2.72, 0.01], ["S", 0.02, -2.72, -2.72], ["S", 2.72, -2.72, -0.01], ["S", -2.72, 0.02, -2.72], ["S", 0.0, -2.72, 2.72], ["S", -2.72, 2.74, -0.03], ["S", -0.03, 2.74, -2.73], ["S", 2.73, 0.02, 2.73], ["S", 2.73, 2.74, 0.03], ["S", 0.03, 2.74, 2.74]], "0": [["Zn", 1.46, -1.46, 1.46], ["Zn", -1.47, -1.47, -1.46], ["Zn", 1.47, 1.47, -1.47], ["Zn", -1.47, 1.47, 1.47], ["S", -0.01, 2.72, -2.72], ["S", -2.73, 2.72, -0.01], ["S", 0.01, 2.72, 2.73], ["S", 2.73, 2.72, 0.01], ["S", 2.72, 0.0, 2.72], ["S", -2.72, 0.0, -2.72], ["S", 2.72, -0.02, -2.72], ["S", -2.73, -0.01, 2.73], ["S", 0.01, -2.73, -2.72], ["S", 2.72, -2.73, -0.01], ["S", -0.01, -2.73, 2.72], ["S", -2.72, -2.73, 0.01]]}}}, "notes": {"on all the methods": ["Charges from +2 to −2 were calculated, in a supercell of 54 atoms whose images lie 11.4 Å apart. There, at one mean-value k-point, away from Γ, VASP relaxed 24 defect structures with PBEsol, and then, with r²SCAN, the best at each charge that the defect held. A relaxation stops, often at its first step in the second functional, once it is predicted to gain under 4 meV more in the first or 8 meV in the second (16 after its first step), and that gain is counted. One that runs out of steps may have up to 50 meV left. The size correction (after Kumagai and Oba) uses a static permittivity of 8.5. Of the structures in PBEsol, 8 began from random distortions, at charges of +1 and 0. Where PBEsol left other forms near the best there, the lowest few were relaxed in r²SCAN too. That stage found no clearly lower state that is counted.", "An electron that might trap itself beside it wasn't sought.", "Only the nearest neighbours are listed, so longer bonds may be left out.", "Every value leaves out spin–orbit coupling, which in r²SCAN narrows the host's gap by 0.02 eV (1%).", "The host was relaxed with its symmetry kept. On a coarser k-mesh that both codes took, VASP's gap with the supercell's PAW files differs from our DFT code's in HSE06 by −0.023 eV (−0.7%), and in DD-RSH-CAM by −0.018 eV (−0.4%).", "DD-RSH-CAM's share of exact exchange comes from the electronic permittivity in r²SCAN, and wasn't made self-consistent. Fitted to the screening in the random-phase approximation on r²SCAN's bands, its inverse range is 1.30 Å⁻¹.", "The search can still miss a lower structure. In 91 settled defects of a random sample, twelve further random starting structures at each charge that they held lowered the least energy at some Fermi level by over 0.1 eV in 11, in r²SCAN's first supercell. The median of those falls was 0.4 eV (17% of the gap), and the largest 1.9 eV. Counting unstable charges too, 27 of 424 states fell by over 0.1 eV. This record's values include no such further random structures.", "To scale any error here, 0.1 eV is 3% of this crystal's gap in HSE06. The tests and other runs of ours that the methods' notes cite mostly used earlier builds of the programs."], "on r²SCAN": ["Aligned by the mean electrostatic potential, HSE06's valence-band top lies 0.45 eV below r²SCAN's, and its conduction-band bottom 0.22 eV above r²SCAN's, whose gap is 2.70 eV with the supercell's settings. Unless it is said below, a deep level stays put while those edges move, so its depth changes by that edge's shift.", "With r²SCAN, VASP also relaxed the states that are stable or nearly so in a larger supercell, of 128 atoms whose images lie 15.2 Å apart, and corrected them likewise. That changed their energies by −0.02 eV at +1, +0.05 eV at +1 with the hole trapped and −0.06 eV at 0. The results include those changes, while the structures are the first cell's. Any other charge takes the change of the nearest one that was repeated without a trapped carrier. Counting from the valence-band top, the first cell alone gave (+1/0) at 0.36 eV. A still larger cell might move (+1/0) by up to as much again, either way.", "At the level (+1/0) the hole is localised on a single Te (one with 4 Zn neighbours), though it is at the point of spreading. Its energy is taken from the orbital that it empties, in the distorted cell with that orbital filled, since r²SCAN would spread it out, and moves with the valence-band top from r²SCAN to HSE06.", "At a charge of 0, it has 4 Zn at 2.54 Å, where S had 4 Zn at 2.33 Å. At a charge of +1 the defect has the localised hole. 31% of its orbital is on one Te, with 21% in all on two S nearby. The Te's 4 bonds to Zn, of 2.54 Å, lengthen by between 0.02 and 0.10 Å.", "The following capture's numbers are only for information, and aren't settled, since the carrier is loosely trapped, and in an earlier test in GaN such a one's emission came out 0.8 eV too low, or 23% of its gap. At a charge of +1 the defect can capture an electron from the conduction-band bottom, which frees 3.13 eV. The atoms then move, by 1.6 amu^½ Å in mass-weighted distance, and give 0.25 eV to phonons, so the emission peaks at 2.89 eV. That relaxation includes its change of −0.01 eV from the first supercell to the larger one in r²SCAN, since that cell changed the two charges' energies unequally. Of the first supercell's 0.26 eV, 0.12 eV is the correction for the cell's size, mostly for the ions' polarisation beyond it. The motion and its forces are only those within the cell. By the forces that set off that motion, the phonons' mean energy is 27 meV, and so the Huang–Rhys factor is 9.1. That makes the band 0.19 eV wide at half its height in the cold, and 0.28 eV at 300 K. The two states' parabolas cross 8.5 eV up, which is the classical barrier to capture without light. Any error in HSE06's gap passes into these energies.", "At a charge of +1 the hole is no deeper than so loose a carrier can come out too deep, so it may not be localised at all. In GaN, two holes that spread as far over their neighbours as this one still came out about 0.2 eV too deep, or 6% of its gap, in the larger supercell. HSE06 often makes so wide a gap too narrow, by a few tenths of an eV or, in the widest, by over 2 eV, so levels may lie further from one edge or both than is given, and one just inside the true gap may be missed. The edges' error also passes into the formation energies of charged states, and of those with a shallow or localised carrier.", "The chemical potentials rest on energies at 0 K in r²SCAN, by our DFT code, of the elements, the host and any competing phases, each relaxed within its symmetry and searched for lower magnetic states in small cells. Those phases were picked from lists of known and predicted crystals by earlier calculations and learned potentials' estimates, so one may have been missed. Unmeasured cells that seem to be only the host with a little of the guest weren't counted.", "The formation energy depends only on the difference between the two chemical potentials, and other pairs may give the same."], "on HSE06": ["Our DFT code then relaxed the perfect cell and four of the defect's structures in HSE06, on the same lattice. The perfect cell's atoms hardly moved. The valence-band top is the perfect cell's highest level, moved by HSE06's step from its k-point to the true top, and the gap of 3.4 eV is HSE06's by our DFT code.", "At each structure's end our DFT code searched for a lower electronic state, with the net spin free. The atoms were held in that search, so it can miss a state that is lower only once they have moved. For the states that count it found none more than 0.03 eV lower.", "With r²SCAN, VASP also relaxed the states that are stable or nearly so in a larger supercell, of 128 atoms whose images lie 15.2 Å apart, and corrected them likewise. That changed their energies by +0.05 eV at +1 and −0.06 eV at 0. HSE06 wasn't run in that cell, and its energies at those charges are given the same changes. A still larger cell might move a level by up to as much again, either way. Any other charge takes the change of the nearest one that was repeated without a trapped carrier. Where its own hole is spread and not trapped, that state takes the change of the one without it.", "As the Fermi level rises through the gap, the defect's charge goes from +1 to 0. (+1/0) lies 0.07 eV above the valence-band top and 3.31 eV below the conduction-band bottom. No negative state was found to be stable in the gap.", "Counting from the valence-band top, the study from r²SCAN's energies, in the same gap, has (+1/0) at 0.25 eV. That study's energy at a charge of +1 isn't plain r²SCAN's, whose self-interaction tends to spread a carrier. The trapped hole's energy is taken from its orbital, as calculated in the same structure without that carrier.", "At a charge of 0, it has 4 Zn at 2.54 Å, where S had 4 Zn at 2.33 Å. At a charge of +1, with one unpaired electron and 39% of the atoms' spin on one Te, it has 4 Zn at 2.58 to 2.66 Å, where S had 4 Zn at 2.33 Å.", "The defect's own relaxation in HSE06 gained 0.07 eV at +2, 0.04 eV at +1 and 0.00 eV at 0.", "The level (+1/0) lies so near the valence-band top that the charge +1 may not be stable. HSE06 often makes so wide a gap too narrow, by a few tenths of an eV or, in the widest, by over 2 eV, so levels may lie further from one edge or both than is given, and one just inside the true gap may be missed."], "on DD-RSH-CAM": ["Our DFT code then relaxed the perfect cell and four of the defect's structures in DD-RSH-CAM, on the same lattice. The perfect cell's atoms hardly moved. The valence-band top is the perfect cell's highest level, moved by DD-RSH-CAM's step from its k-point to the true top, and the gap of 4.1 eV is DD-RSH-CAM's by our DFT code. DD-RSH-CAM's share of exact exchange falls from 100% at short range to 18% at long range, which is the inverse of the crystal's electronic permittivity, and is half way between at 0.4 Å.", "At each structure's end our DFT code searched for a lower electronic state, with the net spin free. The atoms were held in that search, so it can miss a state that is lower only once they have moved. For the states that count it found none more than 0.03 eV lower.", "With r²SCAN, VASP also relaxed the states that are stable or nearly so in a larger supercell, of 128 atoms whose images lie 15.2 Å apart, and corrected them likewise. That changed their energies by +0.05 eV at +1 and −0.06 eV at 0. DD-RSH-CAM wasn't run in that cell, and its energies at those charges are given the same changes. A still larger cell might move a level by up to as much again, either way. Any other charge takes the change of the nearest one that was repeated without a trapped carrier. Where its own hole is spread and not trapped, that state takes the change of the one without it.", "No negative state was found to be stable in the gap.", "Counting from the valence-band top, the study from r²SCAN's energies, in HSE06's gap of 3.4 eV, has (+1/0) at 0.25 eV. That puts (+1/0) 3.13 eV below HSE06's conduction-band bottom. That study's energy at a charge of +1 isn't plain r²SCAN's, whose self-interaction tends to spread a carrier. The trapped hole's energy is taken from its orbital, as calculated in the same structure without that carrier.", "At a charge of 0, it has 4 Zn at 2.54 Å, where S had 4 Zn at 2.33 Å. At a charge of +1, with one unpaired electron and 47% of the atoms' spin on one Te, it has 4 Zn at 2.58 to 2.70 Å, where S had 4 Zn at 2.33 Å.", "The defect's own relaxation in DD-RSH-CAM gained 0.17 eV at +2, 0.02 eV at +1 and 0.00 eV at 0.", "Of that relaxation, 0.13 eV is the correction for the cell's size, mostly for the ions' polarisation beyond it. The motion and its forces are only those within the cell. By the forces that set off that motion, the phonons' mean energy is 27 meV, and so the Huang–Rhys factor is 16. That makes the band 0.26 eV wide at half its height in the cold, and 0.37 eV at 300 K. The two states' parabolas cross 6.0 eV up, which is the classical barrier to capture without light. Any error in DD-RSH-CAM's gap passes into these energies. Stiff modes rule the phonons' mean energy, so the Huang–Rhys factor is a lower bound. This hybrid's light, as it's calculated here, wasn't checked against measurement."]}, "run_times": ["HSE06 single point, with a search for lower states, in our DFT code (54 atoms): 116 s on 8 vCPUs (AMD EPYC).", "HSE06 relaxation, with a search for lower states, in our DFT code, 5 runs (54 atoms): 53 to 1,870 s each on 8 vCPUs (AMD EPYC, Intel Xeon).", "HSE06 band edges of the host in our DFT code (2 atoms): 4 s on 16 vCPUs (AMD EPYC).", "DD-RSH-CAM single point, with a search for lower states, in our DFT code, 2 runs (54 atoms): 165 to 176 s each on 8 vCPUs (AMD EPYC, Intel Xeon).", "DD-RSH-CAM relaxation, with a search for lower states, in our DFT code, 5 runs (54 atoms): 70 to 1,024 s each on 8 vCPUs (AMD EPYC, Intel Xeon).", "DD-RSH-CAM band edges of the host in our DFT code (2 atoms): 7 s on 16 vCPUs (AMD EPYC).", "HSE06 single point of a reference in our DFT code, 2 runs (3 to 32 atoms): 22 to 44 s each on 8 vCPUs (AMD EPYC).", "r²SCAN single point, with a search for lower states, in our DFT code, 3 runs (54 atoms): 34 to 119 s each on 8 vCPUs (AMD EPYC, Intel Xeon).", "r²SCAN single point of a reference in our DFT code, 2 runs (3 to 32 atoms): 5 s each on 8 vCPUs (AMD EPYC)."]}